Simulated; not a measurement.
{"formula": "Ba2HfSe2S2", "space_group": "I4/mmm", "property": "point defect", "of": {"defect": "Hf vacancy"}, "method": {"name": "r²SCAN+rVV10 supercell at one k-point, searched from several starting structures in PBEsol, corrected for its size, and set against HSE06's band edges", "program": "VASP 6.6.1, with our DFT code for the band edges and the permittivity, and pydefect 0.10.1 for the correction"}, "notes": ["Charges from +2 to −4 were calculated, in a supercell of 56 atoms whose images lie 9.9 Å apart. There, at one mean-value k-point, away from Γ, VASP relaxed 44 defect structures with PBEsol, and then, with r²SCAN+rVV10, the best at each charge that the defect held. A relaxation stops, often at its first step in the second functional, once it is predicted to gain under 4 meV more in the first or 8 meV in the second, and that gain is counted. One that runs out of steps may have up to 50 meV left. The size correction (after Kumagai and Oba) uses a static permittivity of 17 to 30 by axis.", "The remaining notes are on the crystal's structure and ground state.", "With spin–orbit coupling a gap in r²SCAN+rVV10 is usually too narrow, so it needn't be nearer the real one than the gap without."], "caution": "Some of these results are doubtful; see the notes after them.", "values": {"host_band_gap_eV": 1.41, "stable_charges": [2, 0, -4], "further_charges_may_be_stable": true, "transition_levels": [{"charges": "+2/0", "above_valence_band_eV": 0.77, "below_conduction_band_eV": 0.64}, {"charges": "0/-4", "above_valence_band_eV": 1.23, "below_conduction_band_eV": 0.17}], "formation_energy_with_fermi_level_at_valence_band_top_eV": {"+2": 0.76, "0": 2.29, "-1": 4.02, "-2": 4.89, "-3": 6.02, "-4": 7.21}, "formation_energy_with_fermi_level_in_mid_gap_eV": 2.16, "growth_for_these_energies": {"favours_the_defect": "most", "chemical_potentials_from_elements_at_0_K_eV": {"Hf": -5.31}, "in_equilibrium_with": ["solid BaSe₃ from the Materials Project", "solid Ba₄HfS₆ (structure by analogy)"]}, "opposite_growth": {"chemical_potentials_from_elements_at_0_K_eV": {"Hf": -1.01}, "in_equilibrium_with": ["solid BaSe from the Materials Project", "solid HfS from the Materials Project"], "adds_to_formation_energy_eV": 4.3}}, "structure": {"cell": {"a": 4.939, "c": 16.352}, "sites": [["Ba", "4e", 0, 0, 0.3611], ["Hf", "2a", 0, 0, 0], ["Se", "4e", 0, 0, 0.1644], ["S", "4c", 0, 0.5, 0]], "relaxed_in": "r²SCAN+rVV10", "starting_structure": "a calculated one from the Alexandria database"}, "ground_state": {"method": "r²SCAN+rVV10", "program": "our DFT code", "energy_above_hull_meV_per_atom": 0, "magnetic_order": "none"}, "notes_on_the_results": {"notes": ["Aligned by the mean electrostatic potential, HSE06's valence-band top lies 0.30 eV below r²SCAN+rVV10's, and its conduction-band bottom 0.11 eV above r²SCAN+rVV10's, whose gap is 0.99 eV with the supercell's settings. These values leave out spin–orbit coupling, which narrows the ground state's gap by 0.11 eV. Unless it is said below, a deep level stays put while those edges move, so its depth changes by that edge's shift.", "The level (+2/0) takes more than one electron at once (negative U), and there the charge +1 lies 0.28 eV higher with its electron self-trapped (and its self-interaction taken out). The level (0/−4) takes more than one electron at once (negative U), and there the charge −1 lies 0.50 eV higher, −2 lies 0.14 eV higher and −3 lies 0.04 eV higher.", "At a charge of −4, its 4 nearest S (at first 2.47 Å away) move by under 0.05 Å on average, and its 2 nearest Se (at first 2.69 Å away) move about 0.3 Å outwards. At a charge of 0, one S atom nearby moves 2.0 Å towards the site, and then has 1 S at 2.07 Å and 1 Se at 2.26 Å. At a charge of +2, one S atom nearby moves 1.5 Å, and then has 1 S at 2.06 Å and 1 Se at 2.23 Å, while one other S atom moves 1.4 Å towards the site, and 4 atoms have between them formed 1 S–S bond of 2.06 Å and 2 S–Se bonds of 2.23 Å.", "At a charge of −2 it or the atoms near it can rearrange, but the best such structure that was found misses being stable by 0.14 eV where it comes nearest: its 4 nearest S (at first 2.47 Å away) move by up to 0.1 Å outwards and 0.3 Å inwards, and its 2 nearest Se (at first 2.69 Å away) move by up to 0.2 Å outwards and 0.2 Å inwards, and one S and one Se have formed a bond of 2.28 Å.", "The following capture's numbers are only for information, and aren't settled, since one of its two states is never stable. At a charge of +1 the defect can capture a hole from the valence-band top, which frees 1.05 eV. The atoms then move, by 4.3 amu^½ Å in mass-weighted distance, and give 0.51 eV to phonons, so the emission peaks at 0.54 eV. Of that relaxation, 0.10 eV is the correction for the cell's size, mostly for the ions' polarisation beyond it. The motion and its forces are only those within the cell. By the forces that set off that motion, the phonons' mean energy is 19 meV, and so the Huang–Rhys factor is 27. That makes the band 0.23 eV wide at half its height in the cold, and 0.39 eV at 300 K. The two states' parabolas cross 0.14 eV up, which is the classical barrier to capture without light. Any error in HSE06's gap passes into these energies. This capture is at the level (+2/+1), 1.05 eV above the valence-band top and 0.36 eV below the conduction-band bottom. That isn't among the levels above, since the state at a charge of +1 misses being stable by 0.28 eV where it comes nearest. In that state the electron traps itself. 25% of its orbital is on one S, with 22% on another S and 33% in all on two Se nearby. The first S's 2 bonds to Ba, of 3.14 to 3.56 Å, shorten by between 0.04 and 0.08 Å.", "At a charge of −2 or above, the vacancy's holes can bond the anions around it in many ways. So further starting structures brought those anions together, or moved one towards the empty site. The most promising new structures, if any, were also relaxed in r²SCAN+rVV10, and count where it finds them clearly lower. A still lower one isn't ruled out. That near the conduction-band bottom, and at so high a charge, (0/−4) may not lie in the gap at all, given the error of the correction for the cell's size.", "With the Fermi level at the valence-band top, the formation energy is 1.80 eV at a charge of +1. By these runs that charge is never stable.", "The size correction reaches 1.7 eV, so the energy at a charge of −4 is less sure. Only the nearest neighbours are listed, so longer bonds may be left out.", "The remaining notes are on the crystal's structure and ground state.", "At its size, the gap in r²SCAN+rVV10 is typically 20 to 40% too narrow, by our tests, and can be under half the real one."], "on_the_method": {"known_error": "This sort of defect wasn't checked systematically, but donors' levels deeper than 0.1 eV were 0.4 eV from measured ones on average, and anion vacancies' 0.6 eV; formation energies were 0.5 eV off for Schottky and Frenkel pairs, nearly all in halides, and a like calculation of neutral oxygen vacancies was 0.8 eV off."}}, "run_times": {"this_property": ["Our DFT code, r²SCAN single point, 2 runs (7 atoms): 9 s (75 k-points) and 11 s (243 k-points) on 4 vCPUs (AMD EPYC).", "Our DFT code, r²SCAN single point with band energies, 2 runs (7 atoms, 147 k-points): 10 s (bands at 7 k-points) and 16 s (bands at 65 k-points) on 4 vCPUs (AMD EPYC).", "Our DFT code, HSE06 single point with band energies (7 atoms, 72 k-points, bands at 1 k-point): 33 s on 16 vCPUs (AMD EPYC).", "Our DFT code, r²SCAN single point with band energies (7 atoms, 147 k-points, bands at 4 k-points): 15 s on 4 vCPUs (Intel Xeon).", "Our DFT code, r²SCAN DFPT Γ-point phonons, permittivity and Born charges with their ground state (7 atoms, 147 k-points, further k-points of its own for the field's response): 24 s on 16 vCPUs (AMD EPYC).", "pydefect, finite-size charge corrections, 46 runs: 2 to 5 s each on 4 vCPUs, summing to 1.8 min.", "Its runs, timed or not, include those on the perfect crystal, and any on an element, but not those behind its hull of competing phases."]}}